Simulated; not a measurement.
{"formula": "BaMgCdBr6", "space_group": "P-31c", "property": "refractive index and optical absorption", "method": {"name": "r²SCAN+rVV10 by independent particles, moved to HSE06's gap, without excitons, local fields, phonons or spin–orbit coupling", "program": "dft", "known_error": "In our tests on 54 crystals with direct gaps over 1.2 eV, it missed the refractive index measured below the gap by 3% on average, while Abbe numbers were about a quarter too high, and absorption near the edge was often only half the measured."}, "notes": ["The onsets rest on HSE06's gap, which is too narrow in such halides, and leave out excitons, which lower a real edge and so take back part of that error. In our tests on five, that gap lay from 1.5 eV under the measured edge of absorption to 0.3 above it.", "The remaining notes are on the crystal's structure and ground state.", "The gap of a halide in r²SCAN+rVV10 is typically 25 to 35% too narrow, by our tests."], "caution": "Some of these results are doubtful; see the notes after them.", "structure": {"cell": {"a": 7.041, "c": 13.72}, "sites": [["Ba", "2b", 0, 0, 0], ["Mg", "2c", "1/3", "2/3", 0.25], ["Cd", "2d", "2/3", "1/3", 0.25], ["Br", "12i", 0.0101, 0.3754, 0.1362]], "relaxed_in": "r²SCAN+rVV10", "starting_structure": "a calculated one from the Alexandria database"}, "values": {"refractive_index_at_long_wavelengths": 1.83, "electronic_permittivity": 3.35, "refractive_index_at_589_nm": 1.87, "refractive_index_at_589_nm_by_polarisation": {"across c": 1.88, "along c": 1.86}, "birefringence_at_long_wavelengths": 0.011, "birefringence_at_589_nm": 0.013, "abbe_number": 30, "onset_of_direct_absorption_at_1_per_μm_eV": 4.91, "onset_above_band_gap_eV": 0.14, "onset_of_direct_absorption_at_10_per_μm_eV": 5.21, "direct_absorption_at_589_nm_per_μm": 0, "efficiency_of_an_ideal_solar_cell_0.5_μm_thick_by_direct_absorption_percent": 0.0}, "ground_state": {"method": "r²SCAN+rVV10", "program": "dft", "energy_above_hull_meV_per_atom": 60, "magnetic_order": "none"}, "notes_on_the_results": {"notes": ["Every transition is moved up by 0.62 eV, which makes the least direct gap 4.77 eV, as in HSE06. That is also its band gap.", "The transition across r²SCAN+rVV10's least direct gap, at Γ, is weak: its Kane energy 2|p|²/m is 0.96 eV, as a mean over polarisations (1.4 across c and 0.00 along c). That is summed over the 2 transitions within about 0.03 eV of the lowest. The first transition at that point whose mean Kane energy is 1 eV or more lies 0.19 eV higher.", "Some polarisation reaches 1 per μm at 4.86 eV, and at 4.95 eV all of them do, a spread of 0.08 eV. By axis, it is first reached at 4.86 eV across c and 4.95 eV along c.", "Up to 12 eV, the mean ε₂, smoothed by 0.1 eV, has peaks of 1.9 at 5.7 eV, 5.2 at 7.4 eV, 5.0 at 8.6 eV and 4.1 at 10.2 eV.", "Spin–orbit coupling, which is left out, narrows the least direct gap by 0.14 eV, and may move the onsets by as much."]}, "run_times": {"this_property": ["HSE06 single point with band energies (18 atoms, 12 k-points, bands at 3 k-points): 19 s on 16 vCPUs (AMD EPYC).", "r²SCAN+rVV10 single point with independent-particle optics (18 atoms, 32 k-points, 194 bands, k·p interpolation between the k-points): 2.4 min on 4 vCPUs (Intel Xeon).", "r²SCAN+rVV10 single point with independent-particle optics (18 atoms, 32 k-points, 1 k-point for the optics, 58 empty bands): 55 s on 4 vCPUs (Intel Xeon).", "Together these used 18 vCPU-minutes."]}}